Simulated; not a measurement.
{"what": "The passage of one Zr atom through graphene with a six-atom hole (one ring) whose 6 rim atoms are replaced by O.", "series": ["Metals through graphene with a six-atom hole (one ring) whose 6 rim atoms are replaced by O (the metal changes)", "Zr through openings in graphene (the opening changes)"], "method": "Plane-wave PAW DFT in our DFT code, with a smooth cutoff about 540 eV, Gaussian smearing of 0.05 eV, a dipole correction and a search for lower electronic states at each minimum and top. Structures, and every value that names no other method, are from r²SCAN+rVV10 on a shifted 2×2 k-mesh, at its own lattice constant. The values of HSE06+rVV10, rev-vdW-DF2, RPBE are single points at those structures, and not their own minima or saddles. HSE06's rVV10 has our DFT code's own fitted damping. RPBE has no dispersion. Each value under energies includes the change that r²SCAN+rVV10 gave on a shifted 4×4 k-mesh. The periodic cell is neutral, with one guest, and the sheet free-standing, with no substrate, metal film or field. Energies are static, with no zero-point or thermal terms, and with collinear spin and no spin–orbit coupling.", "search": "The learned potential PET-MAD-S 1.6 proposed the structures: it dropped the atom on up to ten spots of each face (or of one, where they're alike) and put it at 16 random places in the sheet, all within 3.4 Å of the defect's middle, and relaxed 9 ways through, of which 1 had its minima relaxed in DFT. The minima and tops given here were then relaxed in r²SCAN+rVV10, with every atom free and the cell fixed, the tops by a climbing elastic band. The atom was also dropped into the widest channel, and straight over the potential's best landing, in r²SCAN+rVV10 itself. The path is the lowest over all those hops, which may be joined through copies by symmetry. Hops that looked far lower than the highest weren't climbed. No path was tried on which the atom stays behind in place of one of the sheet's, so a lower route may exist.", "lab_check": "The barriers are unchecked, as we found no measured one for a metal's passage through a known opening. Against related measurements, mostly on supported sheets or bulk crystals, r²SCAN+rVV10 missed two of our marks. Taking a top under the free atom's energy plus 0.3 eV as passable, it gave 4 of 5 reported outcomes (3 of them inferred with DFT's help), but not the only one that was blocked, Au at bilayer silica. For K on graphene it gave a binding 46% (0.46 eV) stronger, and a height just over 7% lower, than those on graphite, against marks of 25% and 7%. It met our marks on 6 bond lengths in graphene's holes (1.2% off on average; 4 are EXAFS fits of N-doped carbon powders) and on adatoms' sites and magnetism (5 of 6 right, but not Co's site).", "known_errors": "The search can miss a lower path or minimum. A second one, with other random starts and twice the effort, moved 5 of 58 random cases' barriers by over 0.1 eV: one down by 0.4 eV (53%), and four up by 8 to 14%. Another learned potential led DFT to a barrier over 0.1 eV lower in 2 of 27 (by 4 to 5%), and to such a deeper minimum in 1 of 28 (by 7% of its binding). Cells about twice as large moved 10 barriers by 0.05 eV on average (1.5% of their mean, but 45% of the smallest), and their binding energies by up to 7%, though the cases that depend most on the k-mesh weren't among them. In 4 cases VASP, on the same structures, differed by up to 0.02 eV in the barrier (at most 8%) and up to 0.13 eV in the binding energy (29% of that one).", "definitions": "A minimum counts if the guest has pulled none of the sheet's atoms from its place and lies within 4.2 Å of the defect's axis, or else only where no other was found. A landing is the lowest such one that an atom dropped from that side relaxed into, which can lie within the sheet, or at which the proposed paths stopped at over 0.5 Å from the middle on that side, if the way from there has the same top. A barrier is the path's top over that landing, so it leaves out the energy to get away again afterwards. The binding energy is the free atom's and the empty sheet's, less that of the deepest minimum that counts, which needn't lie on the path. A height is over the sheet's middle plane, as that lies about the atom. The solid metal is hcp Zr.", "empty_sheet": {"cell": "C60O6", "unstrained_lattice_constant_A": 2.455, "faces_are_alike": true, "widest_straight_channel_radius_to_the_nuclei_A": 2.83, "buckling_A": 0.0, "cell_moment_muB": {"r²SCAN+rVV10": 0.0, "HSE06+rVV10": 0.0, "rev-vdW-DF2": 0.0, "RPBE": 0.0}, "work_function_of_the_upper_face_eV": 4.06, "about": "This is the lowest form that was found from starts near the plain cut. One whose atoms have hopped to other sites could be lower.", "largest_move_as_the_opening_relaxed_A": 0.04}, "free_atom_moment_muB": {"r²SCAN+rVV10": 4.0, "HSE06+rVV10": 4.0, "rev-vdW-DF2": 2.0, "RPBE": 2.0}, "outcome": "From above the atom relaxes as far as it does from below, so no barrier was found on the way in. What holds it back is the depth of its minimum. Another drop stopped further out, at a height of 1.9 Å and 0.9 eV higher in r²SCAN+rVV10, and the hop in from there wasn't climbed. In r²SCAN+rVV10 the opening holds the atom 3.4 eV more tightly than the perfect sheet does, so getting away costs more than passing.", "energies": {"barrier_from_above_eV": {"r²SCAN+rVV10": 0.0}, "binding_energy_eV": {"r²SCAN+rVV10": 5.22, "HSE06+rVV10": 5.24, "rev-vdW-DF2": 5.38, "RPBE": 4.63}, "deepest_minimum_over_the_solid_metal_eV": {"r²SCAN+rVV10": 0.74}, "deepest_minimum_over_an_adatom_on_the_perfect_sheet_eV": {"r²SCAN+rVV10": -3.35, "HSE06+rVV10": -3.23, "rev-vdW-DF2": -3.23, "RPBE": -3.25}}, "agreement": {"binding_energy": "The 4 functionals span 0.75 eV (14% of r²SCAN+rVV10's value), and agree on the sign."}, "landing_from_above": {"height_A": -0.0, "nearest_neighbours_A": {"O": [2.53, 2.67, 2.67]}, "guest_hirshfeld_moment_muB": 2.69, "guest_bader_charge_e": 0.98, "largest_move_of_a_sheet_atom_A": 0.04, "cell_moment_muB": {"r²SCAN+rVV10": 2.17, "HSE06+rVV10": 2.01, "rev-vdW-DF2": 2.34, "RPBE": 2.32}, "about_the_moments": "On the finer k-mesh r²SCAN+rVV10 gives the cell 2.92 μB, so these moments, and the splitting of any levels, come partly from the coarser one.", "work_function_of_the_upper_face_eV": 3.32}, "deepest_minimum": {"height_A": -0.4, "nearest_neighbours_A": {"O": [1.99, 1.99], "C": [2.1, 2.1]}, "guest_hirshfeld_moment_muB": 0.0, "guest_bader_charge_e": 2.2, "sheet_bonds_opened": ["C–O from 1.39 to 2.57 Å", "C–O from 1.39 to 2.57 Å"], "largest_move_of_a_sheet_atom_A": 0.98, "cell_moment_muB": {"r²SCAN+rVV10": 0.0, "HSE06+rVV10": 0.0, "rev-vdW-DF2": 0.0, "RPBE": 0.0}, "work_function_of_the_upper_face_eV": 4.24}, "lower_minimum_with_an_atom_of_the_sheet_out_of_its_place": {"under_the_deepest_that_counts_eV": 1.34, "height_A": 0.87, "from_the_axis_A": 1.71, "nearest_neighbours_A": {"O": [1.74, 2.54, 2.54], "C": [2.23, 2.23]}, "sheet_bonds_opened": ["C–O from 1.39 to 3.09 Å", "C–O from 1.39 to 3.09 Å"]}, "structures": {"about": "Cartesian positions in Å, from r²SCAN+rVV10, of the guest and of 24 of the sheet's atoms about its way.", "cell": [[14.728, 0.0, 0.0], [-7.364, 12.755, 0.0], [0.0, 0.0, 14.0]], "empty": ["C -1.21 3.51 0.00", "O 0.00 2.83 0.00", "C 2.43 -2.80 0.00", "O 2.45 -1.41 0.00", "O 2.45 1.41 0.00", "C 3.64 0.70 0.00", "C 1.21 3.51 0.00", "C 2.43 2.80 0.00", "C 3.64 -0.70 0.00", "C -3.66 -3.53 0.00", "C -4.89 -1.40 0.00", "C -4.89 1.40 0.00", "C -3.64 0.70 0.00", "C -1.23 -4.93 0.00", "C -2.43 -2.80 0.00", "C -1.21 -3.51 0.00", "C -3.64 -0.70 0.00", "O -2.45 -1.41 0.00", "O -2.45 1.41 0.00", "C -3.66 3.53 0.00", "C -2.43 2.80 0.00", "C 1.23 -4.93 0.00", "O 0.00 -2.83 0.00", "C 1.21 -3.51 0.00"], "landing_from_above": ["Zr -0.23 -0.13 0.00", "C -1.22 3.51 0.00", "O 0.00 2.79 0.00", "C 2.43 -2.81 0.00", "O 2.42 -1.40 0.00", "O 2.43 1.40 0.00", "C 3.65 0.70 0.00", "C 1.22 3.50 0.00", "C 2.43 2.81 0.00", "C 3.65 -0.70 0.00", "C -3.66 -3.53 0.00", "C -4.89 -1.41 0.00", "C -4.88 1.41 0.00", "C -3.65 0.70 0.00", "C -1.22 -4.94 0.00", "C -2.43 -2.82 0.00", "C -1.22 -3.51 0.00", "C -3.65 -0.69 0.00", "O -2.42 -1.40 0.00", "O -2.42 1.39 0.00", "C -3.66 3.52 0.00", "C -2.42 2.81 0.00", "C 1.22 -4.93 0.00", "O 0.00 -2.79 0.00", "C 1.22 -3.50 0.00"], "deepest_minimum": ["Zr -1.96 0.00 -0.43", "C -1.18 3.59 0.15", "O 0.02 2.88 0.18", "C 2.43 -2.83 0.07", "O 2.42 -1.43 0.08", "O 2.42 1.43 0.08", "C 3.61 0.70 0.03", "C 1.23 3.55 0.11", "C 2.43 2.83 0.08", "C 3.61 -0.70 0.03", "C -3.63 -3.50 0.07", "C -4.97 -1.43 -0.49", "C -4.97 1.43 -0.49", "C -3.87 0.68 -0.96", "C -1.20 -4.99 0.06", "C -2.35 -2.85 0.30", "C -1.18 -3.59 0.15", "C -3.87 -0.68 -0.96", "O -2.17 -1.60 0.74", "O -2.18 1.60 0.74", "C -3.63 3.50 0.07", "C -2.35 2.85 0.30", "C 1.25 -4.97 0.07", "O 0.02 -2.88 0.17", "C 1.23 -3.55 0.11"]}, "run_times": ["relaxation with r²SCAN+rVV10 in our DFT code (2 atoms): 4 s on 8 vCPUs (AMD EPYC).", "starting structures, relaxed by the learned potential PET-MAD-S 1.6 (66 atoms): 47 s on 4 vCPUs (AMD EPYC).", "r²SCAN+rVV10 relaxations in our DFT code, with searches for lower electronic states, 10 runs (66 to 67 atoms): 65 to 838 s each on 16 vCPUs (AMD EPYC, AMD EPYC 9755, Intel Xeon).", "a search for resting places and paths, by the learned potential PET-MAD-S 1.6 (67 atoms): 444 s on 8 vCPUs (AMD EPYC).", "single points in our DFT code, with searches for lower electronic states, by r²SCAN+rVV10, rev-vdW-DF2, RPBE, 4 runs (1 to 67 atoms): 183 to 572 s each on 16 vCPUs (AMD EPYC, Intel Xeon).", "HSE06+rVV10 single point in our DFT code, started from r²SCAN+rVV10's, with searches for lower electronic states, 2 runs (67 atoms): 35 to 40 s each on one H100.", "HSE06+rVV10 single point in our DFT code, started from r²SCAN+rVV10's, with searches for lower electronic states, 2 runs (1 to 66 atoms): 20 to 24 s each on one H200.", "r²SCAN+rVV10 single points of the free atom in our DFT code, from 2 starts of its spin, with searches for lower electronic states (1 atoms): 683 s on 8 vCPUs (Intel Xeon).", "rev-vdW-DF2 single points of the free atom in our DFT code, from 2 starts of its spin, with searches for lower electronic states (1 atoms): 201 s on 8 vCPUs (AMD EPYC).", "RPBE single points of the free atom in our DFT code, from 2 starts of its spin, with searches for lower electronic states (1 atoms): 250 s on 8 vCPUs (Intel Xeon).", "HSE06+rVV10 single points of the free atom in our DFT code, from 2 starts of its spin, with searches for lower electronic states (1 atoms): 509 s on 8 vCPUs (AMD EPYC).", "r²SCAN+rVV10 relaxation of the solid metal in our DFT code (2 atoms): 24 s on 8 vCPUs (AMD EPYC)."]}